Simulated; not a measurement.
{"formula": "MgS", "space_group": "F-43m", "property": "point defect", "of": {"defect": "P on S's site"}, "method": {"name": "r²SCAN supercell at one k-point, searched from several starting structures in PBEsol, corrected for its size, and set against HSE06's band edges", "program": "VASP 6.6.1, with our DFT code for the band edges and the permittivity, and pydefect 0.10.1 for the correction", "known_error": "Twenty-four acceptors' levels were 0.26 eV from measured ones on average, and mostly too deep; formation energies were 0.5 eV off for Schottky and Frenkel pairs, nearly all in halides, and a like calculation of neutral oxygen vacancies was 0.8 eV off."}, "notes": ["Aligned by the mean electrostatic potential, HSE06's valence-band top lies 0.44 eV below r²SCAN's, and its conduction-band bottom 0.04 eV below r²SCAN's, whose gap is 4.13 eV with the supercell's settings. Unless it is said below, a deep level stays put while those edges move, so its depth changes by that edge's shift.", "The remaining notes are on the crystal's structure and ground state.", "The gap in r²SCAN is typically 20 to 30% too narrow, by our tests."], "caution": "Some of these results are doubtful; see the notes after them.", "values": {"host_band_gap_eV": 4.53, "stable_charges": [3, 1, 0, -1], "transition_levels": [{"charges": "+3/+1", "above_valence_band_eV": 0.68, "below_conduction_band_eV": 3.84}, {"charges": "+1/0", "above_valence_band_eV": 1.08, "below_conduction_band_eV": 3.44}, {"charges": "0/-1", "above_valence_band_eV": 2.15, "below_conduction_band_eV": 2.37}], "formation_energy_with_fermi_level_at_valence_band_top_eV": {"+3": -0.7, "+2": 0.15, "+1": 0.66, "0": 1.74, "-1": 3.9}, "formation_energy_with_fermi_level_in_mid_gap_eV": 1.63, "growth_for_these_energies": {"favours_the_defect": "most", "chemical_potentials_from_elements_at_0_K_eV": {"P": -0.19, "S": -2.04}, "in_equilibrium_with": ["solid Mg₃P₂ from the Materials Project", "solid MgP₄ from the Materials Project"]}, "unpaired_electrons": {"+3": 0, "+1": 0, "0": 1, "-1": 0}, "capture_of_a_carrier": {"charge_before": 0, "captures": "electron", "zero_phonon_line_eV": 2.37, "relaxation_energy_eV": 0.66, "mean_phonon_energy_meV": 39, "huang_rhys_factor": null, "classical_barrier_to_nonradiative_capture_eV": null, "emission_peak_if_radiative_eV": 1.72, "emission_width_at_300_K_eV": 0.47}}, "structure": {"cell": {"a": 5.663}, "sites": [["Mg", "4a", 0, 0, 0], ["S", "4c", 0.25, 0.25, 0.25]], "relaxed_in": "r²SCAN", "starting_structure": "a calculated one from the Open Quantum Materials Database"}, "ground_state": {"method": "r²SCAN", "program": "our DFT code", "energy_above_hull_meV_per_atom": 31, "magnetic_order": "none"}, "notes_on_the_results": {"notes": ["Charges from +3 to −1 were calculated, in a supercell of 54 atoms whose images lie 12.0 Å apart. There, at one mean-value k-point, away from Γ, VASP relaxed 20 defect structures with PBEsol, and then, with r²SCAN, the best at each charge that the defect held. A relaxation stops, often at its first step in the second functional, once it is predicted to gain under 4 meV more in the first or 8 meV in the second, and that gain is counted. One that runs out of steps may have up to 50 meV left. The size correction (after Kumagai and Oba) uses a static permittivity of 6.2.", "The level (+3/+1) takes more than one electron at once (negative U), and there the charge +2 lies 0.17 eV higher.", "At a charge of −1, it has 4 Mg at 2.41 Å, where S had 4 Mg at 2.45 Å. At a charge of 0, with one unpaired electron and 67% of the atoms' spin on one P, it has 4 Mg at 2.48 to 2.57 Å, where S had 4 Mg at 2.45 Å. At a charge of +1, it has 1 S at 2.23 Å and 3 Mg at 2.52 to 2.60 Å, where S had 4 Mg at 2.45 Å (of which 1 Mg is now 2.76 Å away), and lies 0.6 Å off the site, and one S atom has moved 1.2 Å towards the defect's site. At a charge of +3, it has 2 S at 2.18 to 2.23 Å, where S had 4 Mg at 2.45 Å (of which 4 Mg are now 2.67 to 4.40 Å away), and lies 2.1 Å off the site, and one Mg atom has moved 2.1 Å away from the defect's site.", "At a charge of 0 the defect can capture an electron from the conduction-band bottom, which frees 2.37 eV. The atoms then move, by 2.6 amu^½ Å in mass-weighted distance, and give 0.66 eV to phonons, so the emission peaks at 1.72 eV. Of that relaxation, 0.20 eV is the correction for the cell's size, mostly for the ions' polarisation beyond it. The motion and its forces are only those within the cell. By the forces that set off that motion, the phonons' mean energy is 39 meV. That makes the band 0.38 eV wide at half its height in the cold, and 0.47 eV at 300 K. The classical barrier to capture and the Huang–Rhys factor are too sensitive to the small forces that were left on the initial structure to be given. Any error in HSE06's gap passes into these energies. Stiff modes rule the phonons' mean energy, so a Huang–Rhys factor made from it would be a lower bound. In our tests in GaN, this method's emission peaks were 0.15 to 0.9 eV too low.", "Where this defect's charge is +3, +2 or +1, an atom has left its site, or a carrier lies some way off, so the defect has no clear centre. The size correction's point charge is then put at whichever of several places, among the defect's parts, makes the correction largest. One point charge describes so extended a defect only roughly, so those energies and their levels are less sure.", "With the Fermi level less than 0.23 eV above the valence-band top, or less than 0.63 eV below the conduction-band bottom, its energy is below zero, so it would form until it had pushed the Fermi level back.", "The size correction reaches 2.4 eV, so the energy at a charge of +3 is less sure. At a charge of +3 it has moved so far that it is really an interstitial beside a vacancy. Only the nearest neighbours are listed, so longer bonds may be left out. HSE06 often makes so wide a gap too narrow, by a few tenths of an eV or, in the widest, by over 2 eV, so levels may lie further from one edge or both than is given, and one just inside the true gap may be missed. The edges' error also passes into the formation energies of charged states, and of those with a shallow or localised carrier.", "The remaining notes are on the crystal's structure and ground state.", "The crystal lies 31 meV per atom above another structure of this formula, a measured one (COD 9008672) in space group Fm-3m."]}, "run_times": {"this_property": ["Our DFT code, r²SCAN single point (2 atoms, 6×6×6 k-mesh): 3 s on 4 vCPUs (Intel Xeon Platinum 8488C).", "Our DFT code, HSE06 single point with band energies (2 atoms, 5×5×5 k-mesh, bands at 2 k-points): 6 s on 16 vCPUs (AMD EPYC).", "Our DFT code, r²SCAN single point with band energies (2 atoms, 7×7×7 k-mesh, bands at 4 k-points): 3 s on 4 vCPUs (AMD EPYC 9R45).", "Our DFT code, r²SCAN DFPT Γ-point phonons, permittivity and Born charges with their ground state (2 atoms, 6×6×6 k-mesh, further k-points of its own for the field's response): 6 s on 4 vCPUs (Intel Xeon 6975P-C).", "pydefect, finite-size charge corrections, 23 runs: 2 to 3 s each on 4 vCPUs (AMD EPYC), summing to 47 s.", "Its runs, timed or not, include those on the perfect crystal, and any on an element, but not those behind its hull of competing phases."]}}